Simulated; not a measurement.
{"formula": "IrBiAs", "space_group": "P2_1/c", "property": "Bader charges", "method": {"name": "r²SCAN, with Bader's analysis of the density", "program": "our DFT code", "known_error": "In our tests on over 100 crystals, our DFT code's and VASP's mean charges of an element differed by 0.01 e in the median, and by about 0.3 e at most, in perchlorates, where our DFT code's match a calculation with all the electrons."}, "notes": ["A Bader charge is not an oxidation state: in a salt it's usually smaller, and in an alloy it also counts how the atoms share the space.", "Our own script averages the atoms' charges, and gives any maximum of the density on a bond between two like atoms of a non-metal or metalloid to those atoms.", "The values leave out spin–orbit coupling.", "The remaining notes are on the crystal's structure and ground state.", "Without spin–orbit coupling, the gap in r²SCAN of a compound of Pb, Bi or Po can be far wider than the real one, as it is in PbTe and Bi₂Te₃."], "values": {"mean_charges_e": {"Ir": -0.52, "Bi": 0.52, "As": 0.0}, "mean_basin_volumes_Å3": {"Ir": 20.2, "Bi": 24.1, "As": 19.2}}, "structure": {"cell": {"a": 6.546, "b": 6.465, "c": 6.573, "beta": 113.89}, "sites": [["Ir", "4e", 0.2051, 0.0162, 0.2018], ["Bi", "4e", 0.3464, 0.6293, 0.1345], ["As", "4e", 0.1484, 0.139, 0.8288]], "relaxed_in": "r²SCAN", "starting_structure": "a calculated one from the Alexandria database"}, "ground_state": {"method": "r²SCAN", "program": "our DFT code", "energy_above_hull_meV_per_atom": 0, "magnetic_order": "none"}, "run_times": {"this_property": ["Our DFT code, r²SCAN single point with Bader charges (12 atoms, 144 k-points): 30 s on 4 vCPUs (AMD EPYC)."]}}